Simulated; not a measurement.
{"material": "amorphous SiO₂/largely crystalline HfO₂ with an oxide layer of 75% Y and 25% B", "family": "dipole layers between amorphous silica and largely crystalline hafnia", "design": {"dopant": "Y", "codopant": "B", "share": 25}, "added_cations_1e14_per_cm2": {"B": 1.81, "Y": 5.44}, "method": "Learned potentials made this structure. NEP89 quenched the two films, and PET-MAD relaxed them, and then, with every mass set to 25 u, melted the middle of the stack at 5000 K, held it at 3200 K for 4.5 ps, cooled it to 1400 K in 9 ps and then to 100 K, and relaxed it. r²SCAN at 500 eV (PAW, Γ point, dipole correction) then relaxed it for up to 12 steps, towards 0.12 eV/Å. Atoms tagged 0 stayed where the potentials put them, and those tagged 2 moved as one body. The undoped stacks' and crystalline oxides' values were calculated beforehand in the DFT code, with the same PAW files. A threshold shift is the vacuum step of a blank, which is the same stack with a layer of HfO₂, less this stack's.", "check_against_measurements": "This method missed its check: for six elements, differences between mean shifts were 0.32 V off, where 0.25 was allowed and predicting no change gives 0.44. That supports a large change's direction, and not its size. The other quantities are unchecked. No measured shift was compared for B. Measured with Y alone, in other stacks: −0.14 V for 0.1 nm of its oxide, and −0.22 V for 0.7 nm (Zheng et al., IEEE Transactions on Electron Devices, 2022).", "limits": "There is no silicon channel, gate metal or fixed charge, and the layer was put at the interface by hand. The potentials have no explicit long-range electrostatics. PET-MAD's energies favour large dipoles more than r²SCAN's do, so it probably exaggerates differences between layers. The slab's free faces can set its gap. The melt's height is fixed by an assumed volume for each oxide, which the added thickness mostly repeats.", "note": "This is one small glass. Its step scatters from glass to glass by 0.6 to 1.2 V, depending on the layer, so only the mean of many is a prediction. A state's shares are as the DFT code divides it among the atoms, and another division would give other shares.", "zero_of_the_shifts": "The blank only adds HfO₂ to HfO₂, which should shift nothing, yet its vacuum step lies 0.26 ± 0.05 V from that of the stack with no layer, for an unknown cause. So the zero of these shifts is unsure by about that much, and those from the blank were mostly more negative than the measured ones.", "threshold_shift_of_all_cells_V": {"mean": -0.289, "standard_error": 0.069, "cells": 127, "mean_from_the_stack_with_no_layer": -0.021}, "r2SCAN": {"vacuum_step_hafnia_less_silica_eV": -1.212, "slab_gap_eV": 4.237, "highest_filled_state_shares": {"Si": 0.0, "O": 0.95, "Hf": 0.05, "Y": 0.0, "B": 0.0}, "lowest_empty_state_shares": {"Si": 0.0, "O": 0.42, "Hf": 0.56, "Y": 0.03, "B": 0.0}, "threshold_shift_V": -0.763, "largest_force_left_eV_per_angstrom": 0.321, "dopants": {"B": {"effective_coordination_number": 2.99, "oxygen_bond_angstrom": 1.367, "share_of_its_oxygens_on_Si": 0.17, "share_of_its_oxygens_on_Hf": 0.83}, "Y": {"effective_coordination_number": 5.48, "oxygen_bond_angstrom": 2.296, "share_of_its_oxygens_on_Si": 0.46, "share_of_its_oxygens_on_Hf": 0.62}}, "Si_O_Si_bridges": 41, "oxygens_on_one_Si": 14, "O_O_bonds": 0}, "structure_from_the_learned_potentials": {"cell_angstrom": [10.5, 10.5, 29.0], "elements": "Si Si O O O Si O Si Si O O Si O O Si O O O O O O Si O O Si Si Si Si O O O Si O O O O Si O Si O O O O O Si O O O Si O O Si O Si O O Si O O O Si O Si O O O O O Si O Si O O O O Hf O Hf O Hf O O Hf O Hf Hf O O Hf O O O Hf O Hf O Hf O O O Hf O Hf O Hf Hf O Hf O O O O O O O O O O O O Hf O O O O Hf Hf O O Hf O O O Hf Hf Hf O Hf O O Hf O O O O O Y Y O O B O O Y Y B O Y O Y O O O O", "tags": "01101100010001111011011010111101100111011111110010010011101000001100010021211111222212222112121221111122111221211121212122121212122221222111221111111111111111111111", "positions_angstrom": [[5.265, 9.789, 6.22], [7.576, 5.726, 9.333], [1.64, 6.322, 13.282], [4.364, 3.748, 6.625], [8.749, 5.297, 10.416], [1.827, 4.897, 12.472], [2.082, 4.79, 7.276], [4.171, 7.804, 8.234], [0.012, 1.104, 6.947], [1.129, 1.147, 12.156], [4.382, 6.175, 7.953], [0.307, 8.926, 5.956], [2.952, 1.602, 7.43], [9.486, 1.954, 13.453], [8.983, 8.479, 11.435], [3.291, 3.034, 15.32], [6.192, 6.086, 13.168], [5.263, 8.869, 7.598], [10.02, 3.058, 11.108], [9.084, 9.99, 12.029], [6.665, 4.502, 8.746], [4.366, 9.075, 11.066], [1.797, 2.931, 9.171], [0.81, 10.486, 6.059], [1.197, 9.785, 16.623], [8.231, 9.89, 6.192], [0.27, 7.242, 13.517], [6.276, 7.072, 11.872], [3.406, 4.501, 12.471], [1.977, 0.197, 17.803], [0.596, 0.721, 8.445], [5.444, 6.006, 14.645], [1.029, 3.651, 13.168], [3.448, 6.298, 5.584], [4.139, 8.991, 5.294], [7.484, 8.128, 12.001], [2.604, 0.786, 11.587], [7.237, 2.36, 10.377], [2.056, 1.378, 8.763], [3.117, 9.757, 12.032], [9.167, 8.324, 9.82], [1.995, 8.39, 16.345], [6.497, 6.497, 10.353], [10.37, 2.014, 18.418], [10.174, 4.503, 10.361], [3.592, 1.942, 12.032], [1.498, 8.148, 5.164], [10.365, 4.466, 8.752], [0.168, 2.458, 12.474], [6.758, 9.815, 5.534], [2.825, 8.132, 7.375], [6.137, 3.236, 9.637], [8.307, 6.558, 8.045], [2.994, 7.885, 5.767], [3.892, 8.238, 9.761], [2.691, 0.57, 9.981], [4.495, 3.308, 12.054], [8.932, 0.849, 6.584], [9.973, 7.391, 12.114], [9.318, 9.075, 5.266], [3.603, 5.219, 6.845], [0.397, 2.699, 6.837], [4.455, 2.186, 7.232], [5.073, 0.924, 6.395], [4.984, 3.844, 10.62], [1.015, 5.153, 11.058], [5.297, 2.321, 8.631], [10.45, 8.149, 7.374], [1.056, 3.74, 7.945], [4.865, 7.894, 12.081], [9.045, 8.014, 8.203], [8.076, 9.159, 7.625], [2.166, 5.678, 23.776], [4.39, 7.653, 17.723], [9.162, 5.678, 23.772], [9.274, 5.72, 16.381], [2.046, 4.397, 20.198], [3.825, 3.466, 19.521], [4.282, 0.008, 14.985], [7.069, 0.456, 19.705], [9.155, 2.868, 23.832], [2.161, 0.427, 23.782], [0.413, 1.719, 23.41], [0.417, 0.466, 21.826], [6.226, 0.268, 15.923], [9.169, 9.557, 22.312], [9.167, 0.429, 23.784], [0.412, 3.192, 22.024], [3.914, 6.968, 23.408], [8.883, 3.878, 15.68], [5.218, 1.815, 19.924], [5.664, 8.117, 23.835], [0.413, 5.583, 19.643], [5.66, 0.427, 23.768], [8.766, 2.707, 17.497], [7.422, 0.46, 21.826], [2.165, 4.305, 22.305], [6.486, 8.917, 15.534], [3.526, 2.362, 17.964], [2.363, 1.671, 20.059], [7.571, 5.441, 19.668], [5.659, 4.619, 20.161], [9.16, 4.303, 22.306], [7.4, 5.714, 21.826], [9.114, 8.688, 18.44], [3.953, 0.436, 19.381], [1.607, 0.288, 15.371], [5.657, 4.307, 22.309], [2.166, 2.87, 23.833], [8.426, 7.403, 17.067], [2.164, 8.12, 23.834], [9.331, 4.432, 20.227], [0.466, 5.593, 17.537], [4.819, 0.217, 17.495], [7.419, 8.438, 22.023], [9.006, 10.11, 20.035], [5.659, 5.675, 23.787], [10.077, 9.665, 16.716], [3.902, 0.458, 21.821], [4.066, 6.85, 14.907], [5.665, 9.549, 22.305], [5.657, 2.868, 23.833], [8.159, 4.693, 17.916], [3.915, 8.434, 22.015], [7.308, 9.65, 18.05], [3.909, 1.718, 23.402], [3.299, 1.247, 16.297], [3.911, 3.182, 22.007], [5.483, 9.688, 20.165], [7.413, 6.967, 23.41], [0.417, 8.438, 22.013], [0.419, 5.715, 21.821], [7.407, 3.188, 22.014], [0.738, 0.73, 19.579], [0.417, 6.971, 23.404], [2.166, 9.556, 22.307], [3.918, 5.711, 21.824], [6.321, 7.791, 17.141], [2.443, 9.459, 20.158], [7.538, 2.118, 18.845], [7.41, 1.721, 23.404], [9.169, 8.118, 23.836], [3.768, 5.142, 18.369], [9.924, 6.507, 14.672], [9.319, 6.958, 19.564], [8.075, 1.35, 16.162], [9.439, 10.423, 14.305], [7.053, 0.747, 11.742], [6.494, 6.236, 15.849], [6.556, 7.041, 19.122], [1.673, 8.486, 19.534], [5.84, 2.809, 12.817], [7.212, 0.599, 13.964], [4.439, 6.746, 19.75], [2.822, 6.397, 16.881], [4.615, 3.271, 15.274], [0.71, 8.748, 13.915], [7.405, 2.824, 14.401], [0.559, 9.048, 19.001], [3.022, 8.875, 14.303], [5.465, 10.18, 10.848], [5.197, 4.404, 14.786], [1.983, 7.168, 19.472], [5.513, 2.312, 15.712]]}, "structure_after_r2SCAN": {"cell_angstrom": [10.5, 10.5, 29.0], "elements": "Si Si O O O Si O Si Si O O Si O O Si O O O O O O Si O O Si Si Si Si O O O Si O O O O Si O Si O O O O O Si O O O Si O O Si O Si O O Si O O O Si O Si O O O O O Si O Si O O O O Hf O Hf O Hf O O Hf O Hf Hf O O Hf O O O Hf O Hf O Hf O O O Hf O Hf O Hf Hf O Hf O O O O O O O O O O O O Hf O O O O Hf Hf O O Hf O O O Hf Hf Hf O Hf O O Hf O O O O O Y Y O O B O O Y Y B O Y O Y O O O O", "tags": "01101100010001111011011010111101100111011111110010010011101000001100010021211111222212222112121221111122111221211121212122121212122221222111221111111111111111111111", "positions_angstrom": [[5.265, 9.789, 6.22], [7.592, 5.718, 9.313], [1.816, 6.396, 13.176], [4.364, 3.748, 6.625], [8.754, 5.293, 10.418], [1.898, 4.943, 12.412], [2.082, 4.79, 7.276], [4.171, 7.804, 8.234], [0.012, 1.104, 6.947], [1.325, 1.238, 12.065], [4.382, 6.175, 7.953], [0.307, 8.926, 5.956], [2.952, 1.602, 7.43], [9.69, 1.857, 13.434], [9.105, 8.438, 11.404], [3.591, 2.942, 15.143], [6.282, 6.018, 13.047], [5.263, 8.869, 7.598], [10.056, 3.079, 11.137], [9.221, 9.946, 11.97], [6.665, 4.502, 8.746], [4.488, 9.085, 11.002], [1.792, 2.928, 9.171], [0.81, 10.486, 6.059], [1.599, 9.77, 16.494], [8.231, 9.89, 6.192], [0.445, 7.291, 13.428], [6.373, 7.07, 11.818], [3.461, 4.551, 12.419], [2.43, 0.175, 17.644], [0.596, 0.721, 8.445], [5.679, 6.094, 14.576], [1.111, 3.711, 13.143], [3.448, 6.298, 5.584], [4.139, 8.991, 5.294], [7.621, 8.073, 11.997], [2.791, 0.846, 11.533], [7.27, 2.373, 10.361], [2.056, 1.378, 8.763], [3.293, 9.818, 11.975], [9.213, 8.324, 9.793], [2.325, 8.34, 16.24], [6.537, 6.56, 10.28], [10.842, 1.968, 18.2], [10.19, 4.51, 10.361], [3.825, 1.965, 11.958], [1.498, 8.148, 5.164], [10.365, 4.466, 8.752], [0.308, 2.465, 12.459], [6.758, 9.815, 5.534], [2.825, 8.132, 7.375], [6.152, 3.235, 9.626], [8.307, 6.558, 8.045], [2.994, 7.885, 5.767], [3.903, 8.22, 9.764], [2.785, 0.59, 9.933], [4.598, 3.41, 12.068], [8.932, 0.849, 6.584], [10.147, 7.384, 12.022], [9.318, 9.075, 5.266], [3.603, 5.219, 6.845], [0.397, 2.699, 6.837], [4.455, 2.186, 7.232], [5.073, 0.924, 6.395], [5.051, 3.894, 10.609], [1.043, 5.172, 11.021], [5.297, 2.321, 8.631], [10.45, 8.149, 7.374], [1.056, 3.74, 7.945], [4.996, 7.941, 12.056], [9.045, 8.014, 8.203], [8.076, 9.159, 7.625], [2.733, 5.65, 23.612], [4.916, 7.7, 17.576], [9.729, 5.65, 23.608], [9.756, 5.668, 16.283], [2.598, 4.362, 20.035], [4.371, 3.435, 19.342], [4.656, -0.115, 14.82], [7.62, 0.438, 19.572], [9.722, 2.841, 23.668], [2.728, 0.4, 23.618], [0.98, 1.692, 23.246], [0.984, 0.438, 21.662], [6.521, 0.327, 15.608], [9.736, 9.529, 22.148], [9.734, 0.401, 23.619], [0.979, 3.164, 21.859], [4.481, 6.94, 23.244], [9.254, 3.881, 15.498], [5.755, 1.785, 19.748], [6.23, 8.09, 23.671], [0.961, 5.519, 19.487], [6.226, 0.4, 23.604], [9.226, 2.646, 17.261], [7.989, 0.433, 21.661], [2.732, 4.278, 22.14], [7.509, 9.166, 15.442], [4.036, 2.3, 17.811], [2.881, 1.608, 19.901], [8.111, 5.417, 19.514], [6.222, 4.59, 20.002], [9.726, 4.275, 22.142], [7.967, 5.686, 21.662], [9.651, 8.635, 18.355], [4.485, 0.399, 19.234], [2.064, 0.213, 15.228], [6.224, 4.28, 22.144], [2.733, 2.842, 23.668], [8.917, 7.331, 17.001], [2.731, 8.092, 23.67], [9.879, 4.385, 20.06], [0.981, 5.539, 17.377], [5.321, 0.144, 17.303], [7.985, 8.41, 21.859], [9.609, 10.134, 19.905], [6.226, 5.648, 23.622], [10.488, 9.704, 16.654], [4.469, 0.431, 21.656], [4.322, 6.974, 14.786], [6.232, 9.522, 22.141], [6.224, 2.84, 23.668], [8.658, 4.619, 17.772], [4.482, 8.407, 21.851], [7.864, 9.551, 18.077], [4.476, 1.691, 23.238], [3.706, 1.199, 16.15], [4.478, 3.154, 21.843], [6.03, 9.673, 20.018], [7.98, 6.94, 23.246], [0.984, 8.41, 21.849], [0.985, 5.688, 21.657], [7.974, 3.16, 21.849], [1.228, 0.714, 19.396], [0.984, 6.944, 23.24], [2.733, 9.528, 22.142], [4.485, 5.684, 21.66], [6.865, 7.917, 17.019], [3.044, 9.368, 19.98], [8.026, 2.053, 18.606], [7.976, 1.694, 23.24], [9.736, 8.09, 23.671], [4.317, 5.126, 18.229], [10.111, 6.502, 14.536], [9.865, 6.901, 19.458], [8.411, 1.356, 15.899], [9.42, 10.264, 14.357], [7.283, 0.625, 11.526], [6.842, 6.527, 15.59], [7.072, 6.986, 18.899], [2.231, 8.439, 19.362], [5.898, 3.144, 12.946], [7.299, 0.728, 13.688], [4.983, 6.733, 19.583], [3.31, 6.422, 16.793], [4.893, 3.316, 15.195], [0.854, 8.786, 13.86], [7.718, 2.906, 14.198], [1.101, 9.01, 18.885], [3.224, 8.853, 14.149], [5.621, 10.127, 10.678], [5.32, 4.607, 15.085], [2.527, 7.118, 19.25], [5.839, 2.36, 15.562]]}, "run_times": ["melt and quench of 2 cells with the learned potential PET-MAD, 64 runs (164 atoms): 1,966 to 5,581 s each on 4 vCPUs (AMD EPYC, Intel Xeon).", "r²SCAN relaxation, 127 runs (164 atoms): 121 to 955 s each on 16 vCPUs (AMD EPYC, Intel Xeon).", "HSE06 single point, 4 runs (164 atoms): 541 to 671 s each on 16 vCPUs (AMD EPYC)."]}